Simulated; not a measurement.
{"formula": "PdTiO4", "space_group": "Cmmm", "property": "band gap", "method": {"name": "HSE06, without phonons or spin–orbit coupling, but for the values that name the coupling", "program": "dft", "known_error": "We have no test on such crystals, and in our tests on nine compounds of Pd, Pt or Ir without moments, none an oxide, fluoride or chloride, HSE06 missed the measured gap by 0.3 eV on average, either way."}, "notes": ["The change that spin–orbit coupling makes to the gap is from HSE06 made self-consistent with it.", "Coordinates of k are in the reciprocal axes of the conventional cell."], "caution": "The crystal's structure or ground state is in some doubt; see the notes after the results.", "values": {"band_gap_eV": 1.26, "gap_type": "indirect, but nearly direct", "valence_top_at": "zone-boundary point k = (0, 1, 0)", "conduction_bottom_at": "Γ", "least_direct_gap_eV": 1.28, "least_direct_gap_at": "zone-boundary point k = (0, 1, 0)", "band_gap_with_spin_orbit_eV": 1.28, "least_direct_gap_with_spin_orbit_eV": 1.31}, "structure": {"cell": {"a": 6.418, "b": 6.478, "c": 3.035}, "sites": [["Pd", "2a", 0, 0, 0], ["Ti", "2c", 0.5, 0, 0.5], ["O", "4g", 0.3089, 0, 0], ["O", "4j", 0, 0.1965, 0.5]], "relaxed_in": "r²SCAN", "starting_structure": "a calculated one from the Open Quantum Materials Database"}, "ground_state": {"method": "r²SCAN", "program": "dft", "energy_above_hull_meV_per_atom": 26, "band_gap_eV": 0.0, "magnetic_order": "none"}, "notes_on_the_results": {"notes": ["The structure was relaxed as a metal's, since r²SCAN leaves it no gap.", "The remaining notes are on the crystal's structure and ground state.", "The ground state's bands, in r²SCAN, touch or overlap only slightly, and that functional can close a real gap."]}, "run_times": {"this_property": ["HSE06 single point (6 atoms, 216 k-points): 7 s on 16 vCPUs (AMD EPYC).", "r²SCAN+SOC single point with band energies (6 atoms, 400 k-points, with a search for the band edges over many further k-points): 7 s on 16 vCPUs (AMD EPYC).", "HSE06+SOC single point with band energies (6 atoms, 216 k-points, bands at 1 k-point): 71 s on 16 vCPUs (AMD EPYC).", "Together these used 23 vCPU-minutes."]}}